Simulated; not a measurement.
{"formula": "Y5Mg4Hf", "space_group": "P4/mmm", "property": "relaxed structure and formation energy", "method": {"name": "r²SCAN", "program": "dft", "known_error": "On alloys and other crystals with few anions or none in our tests, it missed measured formation enthalpies by 0.05 eV per atom and volumes by 1.5% on average. Its competing phases and elements may have used any of our builds. Put on one zero, their energies agreed within 0.13 meV per atom in nine of ten, but about one magnetic run in fifty ended in another state."}, "notes": ["A learned potential took the relaxation's first steps, and DFT finished it. No distortion of lower symmetry was looked for, except any that an order of spins or orbitals brings, so the crystal may be unstable against one.", "The values with spin–orbit coupling rest on a further run, with no atom moved and the spins started along c. All the others leave it out.", "The hull is built from a list of measured and predicted phases of these elements, in the same method. Most of those were relaxed by a learned potential and then loosely by DFT, which in a few left the potential's cell as it was.", "In our tests the cohesive energies of 22 transition metals missed by 0.4 eV per atom on average, and a compound carries its elements' errors in proportion.", "The states at the Fermi level are averaged over about 0.1 eV.", "A label such as Y1 counts that element's sites, in the structure's order.", "The formation energy is relative to hcp Y (ferromagnetic in r²SCAN, unlike the real metal; the moments lower that metal by about 40 meV per Y atom), hcp Mg and hcp Hf.", "Our list of phases has no other structure of this formula, so none was compared."], "caution": "Some of these results are doubtful; see the notes after them.", "structure": {"cell": {"a": 3.609, "c": 21.162}, "sites": [["Y", "1a", 0, 0, 0], ["Y", "2g", 0, 0, 0.1938], ["Y", "2g", 0, 0, 0.3987], ["Mg", "2h", 0.5, 0.5, 0.0971], ["Mg", "2h", 0.5, 0.5, 0.2939], ["Hf", "1d", 0.5, 0.5, 0.5]], "relaxed_in": "r²SCAN", "before_relaxation": {"source": "a calculated one from the Alexandria database", "space_group": "P4/mmm", "cell": {"a": 3.561, "c": 21.668}, "sites": [["Y", "1a", 0, 0, 0], ["Y", "2g", 0, 0, 0.194], ["Y", "2g", 0, 0, 0.3998], ["Mg", "2h", 0.5, 0.5, 0.0969], ["Mg", "2h", 0.5, 0.5, 0.2941], ["Hf", "1d", 0.5, 0.5, 0.5]]}}, "values": {"formation_energy_eV_per_atom": -0.028, "energy_above_hull_meV_per_atom": 62, "cohesive_energy_eV_per_atom": 3.41, "band_gap_eV": 0.0, "states_at_fermi_level_per_eV_per_atom": 0.83, "unenhanced_sommerfeld_coefficient_mJ_per_K2_per_mol_of_atoms": 1.96, "density_g_per_cm3": 4.34, "volume_Å3_per_atom": 27.57, "magnetic_order": "ferromagnetic", "kind_of_order_is_decided_in_this_method": false, "net_moment_μB_per_formula_unit": 0.74, "formation_energy_with_spin_orbit_eV_per_atom": -0.029, "band_gap_with_spin_orbit_eV": 0.0, "states_at_fermi_level_with_spin_orbit_per_eV_per_atom": 0.84, "dimensions_of_bonding": 3, "is_polar": false, "nearest_neighbours_Å": {"Y–Mg": 3.27, "Y–Hf": 3.33}, "neighbours": {"Y1": "8 Mg at 3.28 Å and 4 Y at 3.61 Å", "Y2": "8 Mg (4 at 3.27 and 4 at 3.32 Å) and 4 Y at 3.61 Å", "Y3": "4 Hf at 3.33 Å, 4 Mg at 3.38 Å and 4 Y at 3.61 Å [cuboctahedron]", "Mg1": "8 Y (4 at 3.27 and 4 at 3.28 Å) and 4 Mg at 3.61 Å", "Mg2": "8 Y (4 at 3.32 and 4 at 3.38 Å) and 4 Mg at 3.61 Å [cuboctahedron]", "Hf": "8 Y at 3.33 Å and 4 Hf at 3.61 Å [cuboctahedron]"}, "lowest_mixture_of_other_formulas": [{"formula": "YMg", "space_group": "Pm-3m", "share_of_atoms": 0.8, "formation_energy_eV_per_atom": -0.112, "structure_is_from": "the Materials Project"}, {"formula": "Hf", "share_of_atoms": 0.1}, {"formula": "Y", "share_of_atoms": 0.1}], "energy_above_that_mixture_meV_per_atom": 62}, "notes_on_the_results": {"notes": ["The magnetic order is undecided, since the lowest states are too close to rank with confidence. DFT often gives a metal weak moments that the real one lacks, so this one's may not be real."]}, "run_times": {"relaxation_and_ground_state": ["The learned potential PET-MAD, first guess at the structure, which DFT may not use (10 atoms): 15 s on 4 vCPUs (AMD EPYC).", "r²SCAN single point, 9 runs (10 atoms): from 11 s (128 k-points, light settings) to 38 s (288 k-points, spin-polarised, light settings) on 4 vCPUs (AMD EPYC), summing to 3.4 min.", "r²SCAN single point, 8 runs (spin-polarised): from 13 s (20 atoms, 64 k-points, light settings) to 2.5 min (40 atoms, 72 k-points, light settings) on 16 vCPUs (AMD EPYC), summing to 5.4 min.", "r²SCAN relaxation (10 atoms, 144 k-points, spin-polarised, 5 steps): 24 s on 16 vCPUs (AMD EPYC).", "r²SCAN single point with band energies (10 atoms, 392 k-points, bands at 100 k-points, spin-polarised): 26 s on 16 vCPUs (AMD EPYC).", "r²SCAN single point with density of states (10 atoms, 98 k-points, 784-point k-mesh for the density of states, spin-polarised): 20 s on 16 vCPUs (AMD EPYC).", "r²SCAN+SOC single point with density of states (10 atoms, 98 k-points, 784-point k-mesh for the density of states): 38 s on 16 vCPUs (AMD EPYC).", "Together these used 2.2 vCPU-hours."]}}